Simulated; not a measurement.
{"formula": "C10H5IO3", "space_group": "P-1", "property": "band gap", "method": {"name": "HSE06, without phonons or spin–orbit coupling, but for the values that name the coupling", "program": "dft", "known_error": ""}, "notes": ["HSE06's band edges were sought on its k-mesh, at points where the ground state's bands lie at or near their edges, and where its own levels pointed to a narrower gap. So a place that symmetry doesn't fix is usually taken from those bands, and is only rough.", "The change that spin–orbit coupling makes to the gap is from HSE06 made self-consistent with it.", "Coordinates of k are in the reciprocal axes of the conventional cell."], "structure": {"cell": {"a": 6.511, "b": 6.634, "c": 10.384, "alpha": 78.75, "beta": 86.43, "gamma": 76.54}, "sites": [["C", "2i", 0.0146, 0.3273, 0.1628], ["C", "2i", 0.0359, 0.1705, 0.7979], ["C", "2i", 0.0436, 0.2854, 0.3054], ["C", "2i", 0.0818, 0.739, 0.4655], ["C", "2i", 0.1302, 0.1996, 0.5702], ["C", "2i", 0.1382, 0.6947, 0.6051], ["C", "2i", 0.1775, 0.7669, 0.2361], ["C", "2i", 0.1901, 0.1527, 0.7006], ["C", "2i", 0.2371, 0.7222, 0.3661], ["C", "2i", 0.2435, 0.2298, 0.3522], ["H", "2i", 0.0819, 0.1399, 0.8997], ["H", "2i", 0.1505, 0.6127, 0.869], ["H", "2i", 0.3558, 0.1066, 0.7249], ["H", "2i", 0.3833, 0.2208, 0.2892], ["H", "2i", 0.401, 0.6689, 0.3947], ["O", "2i", 0.1596, 0.2989, 0.0833], ["O", "2i", 0.291, 0.1854, 0.4784], ["O", "2i", 0.3227, 0.647, 0.6408], ["I", "2i", 0.4069, 0.7392, 0.0869]], "relaxed_in": "r²SCAN+rVV10", "starting_structure": "a measured one from the Crystallography Open Database"}, "values": {"band_gap_eV": 3.1, "gap_type": "indirect", "valence_top_at": "zone-boundary point k = (0, 0, 0.5)", "conduction_bottom_at": "near k = (0.35, 0.22, 0.49)", "least_direct_gap_eV": 3.14, "least_direct_gap_at": "near k = (0.27, 0, −0.17)", "band_gap_with_spin_orbit_eV": 3.05, "least_direct_gap_with_spin_orbit_eV": 3.09}, "ground_state": {"method": "r²SCAN+rVV10", "program": "dft", "energy_above_hull_meV_per_atom": 308, "band_gap_eV": 2.35, "band_gap_with_spin_orbit_eV": 2.3, "magnetic_order": "none"}, "run_times": {"this_property": ["HSE06 single point with band energies (38 atoms, 24 k-points, bands at 7 k-points): 57 s on 32 vCPUs (Intel Xeon).", "HSE06 single point with band energies (38 atoms, 12 k-points, bands at 3 k-points): 44 s on 16 vCPUs (Intel Xeon).", "HSE06+SOC single point with band energies (38 atoms, 12 k-points, bands at 3 k-points): 1.7 min on 32 vCPUs (Intel Xeon).", "Together these used 97 vCPU-minutes."]}}